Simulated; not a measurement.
{"formula": "Fr6Zn2O5", "space_group": "Cm", "property": "electric field gradients and quadrupole couplings", "method": {"name": "r²SCAN+rVV10", "program": "dft", "known_error": "In our tests on 74 crystals, 83 quadrupole couplings of various elements lay typically 10% from the measured ones, and within 25% four times in five, though small ones can be far off."}, "notes": ["The gradients are for atoms at rest. Vzz is the tensor's principal value of largest size. A coupling is the size of eQVzz/h, for the isotope's tabulated quadrupole moment Q (Stone, IAEA, INDC(NDS)-0833, 2021). A site's number counts its element's sites in the structure's order.", "The values leave out spin–orbit coupling.", "The remaining notes are on the crystal's structure and ground state.", "Nearly all the compounds of Fr from which the hull is built are copies of like elements' compounds, so a missing competing phase is likelier than usual.", "The gap of an oxide of Zn, Cd, In or tetravalent Sn in r²SCAN+rVV10 is often half the real one."], "caution": "Some of these results are doubtful; see the notes after them.", "structure": {"cell": {"a": 7.574, "b": 12.47, "c": 7.423, "beta": 97.28}, "sites": [["Fr", "2a", 0, 0, 0], ["Fr", "2a", 0.2775, 0, 0.6159], ["Fr", "4b", 0.1285, 0.263, 0.3161], ["Fr", "4b", 0.1331, 0.2879, 0.8141], ["Zn", "2a", 0.4337, 0, 0.1384], ["Zn", "2a", 0.8229, 0, 0.5084], ["O", "2a", 0.5962, 0, 0.359], ["O", "4b", 0.3376, 0.1294, 0.0383], ["O", "4b", 0.4311, 0.3695, 0.5876]], "relaxed_in": "r²SCAN+rVV10", "starting_structure": "a guess, made by putting other elements into another crystal's structure, with its cell estimated from like compounds, by learned potentials and a fit to DFT's volumes"}, "values": {"sites": {"Fr1": {"Vzz_1e21_V_per_m2": -13.4, "asymmetry": 0.38}, "Fr2": {"Vzz_1e21_V_per_m2": -27.4, "asymmetry": 0.46}, "Fr3": {"Vzz_1e21_V_per_m2": -8.12, "asymmetry": 0.72}, "Fr4": {"Vzz_1e21_V_per_m2": -13.8, "asymmetry": 0.27}, "Zn1": {"Vzz_1e21_V_per_m2": 19.9, "asymmetry": 0.16, "Vzz_axis": "at 87° to its shortest bond (to O)", "isotope": "67Zn", "quadrupole_coupling_size_MHz": 58.6, "highest_NQR_line_MHz": 17.5}, "Zn2": {"Vzz_1e21_V_per_m2": 19.8, "asymmetry": 0.18, "Vzz_axis": "at 89° to its shortest bond (to O)", "isotope": "67Zn", "quadrupole_coupling_size_MHz": 58.4, "highest_NQR_line_MHz": 17.4}, "O1": {"Vzz_1e21_V_per_m2": 7.8, "asymmetry": 0.97, "isotope": "17O", "quadrupole_coupling_size_MHz": 4.83, "highest_NQR_line_MHz": 1.28}, "O2": {"Vzz_1e21_V_per_m2": 5.03, "asymmetry": 0.48, "isotope": "17O", "quadrupole_coupling_size_MHz": 3.11, "highest_NQR_line_MHz": 0.897}, "O3": {"Vzz_1e21_V_per_m2": 5.03, "asymmetry": 0.61, "isotope": "17O", "quadrupole_coupling_size_MHz": 3.11, "highest_NQR_line_MHz": 0.878}}}, "ground_state": {"method": "r²SCAN+rVV10", "program": "dft", "energy_above_hull_meV_per_atom": 17, "magnetic_order": "none"}, "notes_on_the_results": {"notes": ["We haven't compared a gradient at Fr1, Fr2, Fr3 and Fr4 with measurement, so the known error doesn't cover it.", "Where the asymmetry is near 1, Vzz's sign and axis say little."]}, "run_times": {"this_property": ["r²SCAN+rVV10 single point with electric field gradients (13 atoms, 5×5×5 k-mesh): 43 s on 16 vCPUs (Intel Xeon)."]}}